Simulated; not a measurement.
{"formula": "MnFeSe2", "space_group": "P-4m2", "property": "lattice thermal conductivity", "of": {"temperature_K": 600}, "method": {"name": "the phonons' Boltzmann equation with three-phonon, four-phonon and isotope scattering but none by spins, and wave-like tunnelling between branches, on forces from r²SCAN+rVV10", "program": "The DFT code, phono3py 4.13 and FourPhonon 1.3, with our own scripts for the force constants", "known_error": "In our tests near 300 K, some in PBEsol, crystals that were too anharmonic for this method or had imaginary modes came out at 0.3 to 4 times the measured value."}, "notes": ["The crystal is taken as perfectly ordered, and any mixing of its elements on one kind of site, as in a solid solution, would usually lower the conductivity, and greatly if their masses differ widely.", "Wavevectors q are in the reciprocal axes of the conventional cell.", "The remaining notes are on the crystal's structure and ground state.", "r²SCAN's large moments can open a gap in a chalcogenide or pnictide of Fe, Co or Ni that is really a metal, as FeSe is, though a real gap may also be over twice as wide.", "r²SCAN+rVV10 can choose the wrong magnetic order, or give one to a crystal that really has none."], "caution": "Some of these results are doubtful; see the notes after them.", "values": {"conductivity_W_per_m_K": null}, "structure": {"cell": {"a": 3.998, "c": 5.512}, "sites": [["Mn", "1a", 0, 0, 0], ["Fe", "1b", 0.5, 0.5, 0], ["Se", "2g", 0, 0.5, 0.2641]], "relaxed_in": "r²SCAN+rVV10", "starting_structure": "a calculated one from the Alexandria database"}, "ground_state": {"method": "r²SCAN+rVV10", "program": "dft", "energy_above_hull_meV_per_atom": 87, "magnetic_order": "antiferromagnetic"}, "notes_on_the_results": {"notes": ["The conductivity isn't settled, since in displacements as large as thermal motion's at 600 K the cubic forces are 30.3% of the harmonic ones, and we trust force constants of the lattice at rest only up to 30%. Its phonons' widths are on average 2.6% of their frequencies. The fitted force constants give no imaginary phonon.", "The solution itself came to 3.40 W/(m K), as a mean over directions. That and the figures below may be far off, and count as no values. In our tests, crystals that were too anharmonic mostly came out at 0.4 to 0.9 times their measured conductivities, but CuI at 4 times. The force constants were fitted to the forces in 48 randomly displaced supercells, with Born charges found by perturbation theory with PBEsol+U, on the crystal as relaxed in that, with a U of 3.5 eV on Fe and 3.9 eV on Mn.", "By direction, the solution came to 4.65 W/(m K) in the plane of a and b, and 0.91 along c. Across weak bonds the value is the least sure: in three layered crystals, other random supercells moved it by 11 to 24%, and the ratio of the best direction to the worst by up to 37%.", "The forces are those of the antiferromagnetic state that was calculated, at 0 K. Its spins then have less symmetry than the crystal, so the fit averages the force constants over their domains, and misses the harmonic forces by 9.9%. Heat that the spins carry is left out, and so is their scattering of phonons. That scattering would lower the lattice's part, above all where the spins are disordered. In our test at 300 K, MnF₂, MnO and MnTe, and NiO and Fe₂O₃ with a U, came out at 0.7 to 1.4 times their measured conductivities, but Cr₂O₃ at 3.4 times.", "The heat capacity is 1.85 MJ/(m³ K). In displacements as large as classical thermal motion's, the cubic forces are 30% of the harmonic ones. The strongest bonds set that figure, which says little of a loosely held atom. Over all the modes, most of which carry little heat, the phonons' widths are on average 2.6% of their frequencies, and would be 1.6% without four-phonon scattering. Four-phonon collisions make 27% of the scattering of those that carry the heat.", "Half of the heat is carried by phonons below 42 cm⁻¹, and nine tenths below 115, in a spectrum that reaches 277. Half is carried by free paths of over 23 nm, in modes that hold 2.1% of the heat capacity. Half is carried by phonons that are faster than 1.8 km/s, and half by those that live longer than 12 ps. These medians follow whichever modes still carry the heat, so more scattering can raise them. Those figures are of the mean over directions. In the worst one, half of the heat is carried by modes that hold 0.29% of the heat capacity, and the carriers' velocities have a median component that way of 1.0 km/s, and their lifetimes a median of 21 ps. In the best, those are 1.3%, 1.5 km/s and 10 ps.", "By frequency, in steps of 20 cm⁻¹ from zero, the shares of the heat are 17, 31, 24, 9, 6, 4, 2, 1 and 2%, with 5% above 180. By branch, counted from the lowest at each wavevector, the first 6 carry 20, 28, 39, 3, 3 and 0%, and the other 6 together 6%.", "These are the 8 modes with the largest shares of the heat on this mesh of 3,757 wavevectors, each with its number of equivalent wavevectors, its frequency, speed and lifetime, and their joint share: branch 3 at q = (1/17, 0, 0), ×4, 17 cm⁻¹, 3.5 km/s, 150 ps, 5.7%; branch 3 at q = (1/17, 0, 1/13), ×8, 21 cm⁻¹, 3.1 km/s, 54 ps, 2.8%; branch 3 at q = (1/17, 1/17, 1/13), ×8, 30 cm⁻¹, 3.7 km/s, 29 ps, 1.8%; branch 2 at q = (1/17, 1/17, 0), ×4, 13 cm⁻¹, 1.9 km/s, 180 ps, 1.8%; branch 2 at q = (1/17, 0, 0), ×4, 13 cm⁻¹, 2.7 km/s, 71 ps, 1.6%; branch 3 at q = (2/17, 1/17, 1/13), ×16, 43 cm⁻¹, 3.4 km/s, 16 ps, 1.5%; branch 2 at q = (2/17, 1/17, 1/13), ×16, 24 cm⁻¹, 2.4 km/s, 32 ps, 1.4%; branch 3 at q = (1/17, 1/17, 0), ×4, 28 cm⁻¹, 3.9 km/s, 33 ps, 1.4%. The modes nearest Γ also stand for the longer waves that the mesh misses, so their shares, and those of the lowest frequencies, depend on the mesh. The four-phonon rates are sampled at random, so the lifetime and share of a mode that is scattered mostly that way can be far off.", "It would be 46% higher without four-phonon scattering, 1% higher with one isotope of each element, and 9% lower by relaxation times, which treat every collision as resisting the flow. Tunnelling between modes gives 2% of it, or 0.07 W/(m K), which is left out of the shares of the heat above. Our own correction for the longest sound waves, which phono3py's mesh samples poorly, gives 8% of the conductivity. In grains of 100 nm, whose walls scatter every phonon, it is 2.48 W/(m K), or 73% as much. Of the heat in those grains, tunnelling aside, half is carried below 49 cm⁻¹ and nine tenths below 140, and the lowest three branches carry 82%. With tunnelling, the conductivity within such a grain is 3.42 W/(m K) along a, 3.42 along b and 0.61 along c.", "By the fitted force constants, the lowest optical mode at Γ is 109 cm⁻¹, moving the atoms mostly perpendicular to c, with 74% of its kinetic energy on Se, 16% on Mn and 11% on Fe; and the lowest mode of the waves that double the cell, at Z, is 32 cm⁻¹, moving the atoms mostly perpendicular to c, with 57% of its kinetic energy on Se, 22% on Fe and 21% on Mn. Under 40 cm⁻¹ the fit can be off by tens of cm⁻¹, and can hide a weak instability. A mode can be low because its atoms are heavy, so these shares needn't show which atom is held most loosely.", "A separate calculation of its harmonic spectrum, by frozen waves, found no imaginary mode at its own wavevectors.", "The remaining notes are on the crystal's structure and ground state.", "The crystal's relaxation moved far from the starting structure.", "In its magnetic order, a distortion strains the crystal by up to 1.7% and shifts atoms by up to 0.07 Å, which is averaged out in the structure that is given."]}, "run_times": {"this_property": ["Drawing of randomly displaced supercells: 1 s on 4 vCPUs (AMD EPYC).", "r²SCAN+rVV10 single point, 52 runs (spin-polarised): from 37 s (48 atoms, 6 k-points) to 3.8 min (80 atoms, 12 k-points) on 16 vCPUs (Intel Xeon), summing to 1.7 h.", "PBEsol+U single point, 4 runs (16 atoms, spin-polarised): from 18 s (3×3×3 k-mesh, light settings) to 31 s (24 k-points) on 4 vCPUs (Intel Xeon), summing to 1.7 min.", "PBEsol+U search for the lowest filling of the orbitals, 2 runs (16 atoms, 8 k-points, spin-polarised, light settings): 24 to 83 s each on 4 vCPUs (Intel Xeon).", "PBEsol+U relaxation (16 atoms, 24 k-points, spin-polarised, 8 steps): 99 s on 4 vCPUs (Intel Xeon).", "PBEsol+U relaxation, 2 runs (16 atoms, spin-polarised, 2 steps): 21 s (32 k-points) and 27 s (96 k-points) on 16 vCPUs (Intel Xeon).", "PBEsol+U single point with band energies, 3 runs (16 atoms, 96 k-points, spin-polarised): from 26 s (bands at 18 k-points) to 30 s (bands at 10 k-points) on 16 vCPUs (Intel Xeon), summing to 85 s.", "PBEsol+U DFPT permittivity and Born charges with their ground state (16 atoms, 48 k-points, 288-point k-mesh for the field's response in a reduced basis, spin-polarised): 21 min on 16 vCPUs (Intel Xeon).", "phono3py and FourPhonon, phonon Boltzmann transport with three-phonon scattering and randomly sampled four-phonon processes, after a fit of force constants to given forces (4 atoms, 3,757 three-phonon q-points): 2.3 min on 16 vCPUs (Intel Xeon).", "Together these used 34 vCPU-hours."]}}